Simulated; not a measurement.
{"formula": "La2Zn2Ga", "space_group": "C2/m", "property": "orbital make-up of the electronic states", "method": {"name": "r²SCAN, with Löwdin's projections of the states", "program": "our DFT code", "known_error": "In our tests on 61 crystals, our DFT code and VASP agreed within 0.05 eV on a centre and 1 point on a share nine times in ten, but another choice of orbitals often changes a share by 10 to 60% of itself, and typically moves a centre by 0.1 eV, or by 0.3 for an early metal's d and 0.7 for a metal's p."}, "notes": ["Our DFT code projects the states on free atoms' orbitals, made orthogonal by Löwdin's method, and our own script averages over energy, so counts and shares are approximate.", "A shell's centre is the mean energy of the middle 80% of its filled states, over all its element's atoms, and its marks are the means around their 10% and 90% points. Its count includes its share of the bonds, so a formally empty shell has one too.", "In our tests against measurement (in arXiv:1505.05245 and arXiv:2007.11150), r²SCAN put the d states of Zn and Cd 1.6 to 3.2 eV too high.", "Energies are from the Fermi level, and states are counted down to −12 eV, or −17 for La 5d, Zn 3d, Ga 4s and Ga 4p. A shell may have gaps between its marks, so its centre is a mean and needn't be a level. Weight in a distant band can pull a mark far out, and the centre too.", "Densities of states are of both spins, and are converged to about 5%, except beside narrow peaks and in dips. Those at the Fermi level are averaged over about 0.1 eV, so beside a steep edge they take in its tail.", "The rest of the states lies in shells that aren't named, such as most elements' outer s, or in no orbital, as between the atoms. Most metals' empty p shells aren't projected on, so their neighbours' counts and shares take in part of that weight.", "The d shell of La is wide enough to take in part of the neighbours' states, so its weight in the filled states and at the Fermi level can be too high.", "The f shell of La is empty in the free atom, so its count is mixed in from other states, and its weight in the filled states and at the Fermi level depends much on the projection."], "values": {"filled_shells": {"La 5d": {"electrons_per_atom": 2.4, "centre_eV": -1.68, "lower_mark_eV": -5.5, "upper_mark_eV": -0.3}, "La 4f": {"electrons_per_atom": 0.1, "centre_eV": -1.13, "lower_mark_eV": -4.3, "upper_mark_eV": -0.2}, "Zn 3d": {"electrons_per_atom": 9.9, "centre_eV": -7.25, "lower_mark_eV": -7.6, "upper_mark_eV": -7.0}, "Ga 4s": {"electrons_per_atom": 1.3, "centre_eV": -6.21, "lower_mark_eV": -7.9, "upper_mark_eV": -2.7}, "Ga 4p": {"electrons_per_atom": 2.7, "centre_eV": -1.88, "lower_mark_eV": -5.1, "upper_mark_eV": -0.4}}, "states_at_the_fermi_level_per_eV_per_atom": 0.56, "mean_states_per_eV_per_atom_in_ranges_from_the_fermi_level": {"−1.5 to 0 eV": 0.74, "−0.3 to 0 eV": 0.62, "0 to 0.3 eV": 0.72, "0 to 1.5 eV": 0.77}, "shares_at_the_fermi_level_percent": {"La 5d": 60, "Ga 4p": 11, "La 4f": 7, "Zn 3d": 1, "Ga 4s": 1, "the rest": 21}, "states_at_the_fermi_level_per_eV_per_atom_of_its_element": {"La 5d": 0.85, "La 4f": 0.091, "Zn 3d": 0.01, "Ga 4s": 0.018, "Ga 4p": 0.31}}, "structure": {"cell": {"a": 10.788, "b": 4.624, "c": 11.176, "beta": 118.61}, "sites": [["La", "4i", 0.0264, 0, 0.3408], ["La", "4i", 0.2026, 0, 0.1106], ["Zn", "4i", 0.3595, 0, 0.4453], ["Zn", "4i", 0.4965, 0, 0.1127], ["Ga", "4i", 0.2737, 0, 0.6561]], "relaxed_in": "r²SCAN", "starting_structure": "a calculated one from the Alexandria database"}, "ground_state": {"method": "r²SCAN", "program": "our DFT code", "energy_above_hull_meV_per_atom": 34, "magnetic_order": "none"}, "notes_on_the_results": {"notes": ["Within 1.5 eV of the Fermi level the density of states, per eV and atom and averaged over about 0.1 eV, is highest (0.95) at the upper end of that range. Within 1.5 eV of the Fermi level it is lowest (0.55) at −0.05 eV."]}, "run_times": {"this_property": ["Our DFT code, r²SCAN single point with density of states (10 atoms, 9×9×9 k-mesh, 16×16×16 k-mesh for the density of states): 1.9 min on 16 vCPUs (AMD EPYC)."]}}